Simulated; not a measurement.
{"formula": "BaPr2NiO5", "space_group": "Immm", "property": "electric field gradients and quadrupole couplings", "method": {"name": "r²SCAN+U (U = 2.4 eV on Ni)", "program": "our DFT code", "known_error": "In our tests on 74 crystals, none a known magnet or with a U, 83 quadrupole couplings lay typically 10% from the measured ones, but small ones can be far off, and in four salts with nearly degenerate d orbitals Fe's Mössbauer splittings were mostly 1.6 to 3 times too large."}, "notes": ["The gradients are for atoms at rest. Vzz is the tensor's principal value of largest size. A coupling is the size of eQVzz/h, for the isotope's tabulated quadrupole moment Q (Stone, IAEA, INDC(NDS)-0833, 2021). A site's number counts its element's sites in the structure's order.", "The gradient at Ni is less sure than the known error says. In our repeats of gradients over 0.3 × 10²¹ V/m² that passed our other checks, our DFT code's and VASP's sizes differed by over a quarter at 17 of 48 sites of Ni and 12 of 44 of Ir, against 4% of all others.", "The gradients are those of the magnetic state, whose order, uneven filling of the orbitals or slight distortion can give a site a gradient or an asymmetry that the structure's symmetry forbids. Where it makes a site's atoms differ, the largest is given. An NQR line leaves out the hyperfine field of that order, which would split it.", "Any hyperfine field from the 4f moments of Pr is left out.", "The remaining notes are on the crystal's structure and ground state.", "Pr is calculated as trivalent, with its 4f electrons held in the core, so their moment and levels are left out. Its PAW file is pslibrary's, regenerated with an added f projector that was set by agreement with VASP.", "Pr's filled 4f level can really lie above the anions' bands, and narrow the gap greatly.", "In our tests on oxides of divalent Mn or Ni, the gap in r²SCAN with a U was mostly too narrow, by up to 1.8 eV.", "r²SCAN+U can choose the wrong magnetic order, or give one to a crystal that really has none."], "caution": "Some of these results are doubtful; see the notes after them.", "structure": {"cell": {"a": 3.854, "b": 5.985, "c": 11.832}, "sites": [["Ba", "2a", 0, 0, 0], ["Pr", "4j", 0.5, 0, 0.2976], ["Ni", "2c", 0.5, 0.5, 0], ["O", "2d", 0.5, 0, 0.5], ["O", "8l", 0, 0.2418, 0.3571]], "relaxed_in": "r²SCAN+U (U = 2.4 eV on Ni)", "starting_structure": "a measured one from the Crystallography Open Database"}, "values": {"sites": {"Ba": {"Vzz_1e21_V_per_m2": 9.94, "asymmetry": 0.83, "isotope": "137Ba", "quadrupole_coupling_size_MHz": 56.7, "highest_NQR_line_MHz": 31.5}, "Pr": {"Vzz_1e21_V_per_m2": null}, "Ni": {"Vzz_1e21_V_per_m2": -11.8, "asymmetry": 0.06, "isotope": "61Ni", "quadrupole_coupling_size_MHz": 46.1, "highest_NQR_line_MHz": 23.1}, "O1": {"Vzz_1e21_V_per_m2": 6.36, "asymmetry": 0.17, "Vzz_axis": "along a (towards a neighbouring Ni)", "isotope": "17O", "quadrupole_coupling_size_MHz": 3.93, "highest_NQR_line_MHz": 1.17}, "O2": {"Vzz_1e21_V_per_m2": -1.32, "asymmetry": 0.99, "isotope": "17O", "quadrupole_coupling_size_MHz": 0.815, "highest_NQR_line_MHz": 0.216}}}, "ground_state": {"method": "r²SCAN+U", "program": "our DFT code", "energy_above_hull_meV_per_atom": 0, "magnetic_order_without_4f_moments": "antiferromagnetic"}, "notes_on_the_results": {"notes": ["In 10²¹ V/m², Vzz comes out as −12.1 (asymmetry 0.41) at Pr. That isn't given as a value, since the 4f electrons are frozen as a round shell, which leaves out their own gradient.", "By Löwdin's projections, O1's p orbital along the axis of Vzz holds 1.65 electrons, and the two across it 1.74 each on average; O2's p orbital along the axis of Vzz holds 1.69 electrons, and the two across it 1.67 each on average. These counts move charge from anions to cations, so they compare only between sites with like neighbours, and to about 0.03 electron. In our tests an imbalance of under 0.2 electron followed the gradient poorly.", "Where the asymmetry is near 1, Vzz's sign and axis say little."]}, "run_times": {"this_property": ["Our DFT code, r²SCAN+U single point with electric field gradients (18 atoms, 160 k-points, spin-polarised): 22 s on 16 vCPUs (AMD EPYC).", "Our DFT code, r²SCAN+U single point (18 atoms, 160 k-points, spin-polarised): 27 s on 16 vCPUs (AMD EPYC).", "Together these used 13 vCPU-minutes."]}}